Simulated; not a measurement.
{"formula": "C2H10AlB5N2O10", "space_group": "Pc", "property": "Bader charges", "method": {"name": "r²SCAN+rVV10, with Bader's analysis of the density", "program": "our DFT code", "known_error": "In our tests on over 100 crystals, our DFT code's and VASP's mean charges of an element differed by 0.01 e in the median, and by about 0.3 e at most, in perchlorates, where our DFT code's match a calculation with all the electrons."}, "notes": ["Sites are numbered by element in the order of the structure's list, and are given only where an element's atoms differ by 0.05 e or more.", "A Bader charge is not an oxidation state: in a salt it's usually smaller, and in an alloy it also counts how the atoms share the space.", "Our own script averages the atoms' charges, and gives any maximum of the density on a bond between two like atoms of a non-metal or metalloid to those atoms.", "The remaining notes are on the crystal's structure and ground state.", "The gap in r²SCAN+rVV10 is typically 20 to 30% too narrow, by our tests."], "values": {"mean_charges_e": {"N": -1.17, "H": 0.34, "Al": 2.58, "B": 2.43, "C": 0.33, "O": -1.64}, "charges_of_unlike_sites_e": {"H1": 0.05, "H2": 0.5, "H3": 0.53, "H4": 0.52, "H5": 0.08, "H6": 0.08, "H7": 0.54, "H8": 0.52, "H9": 0.47, "H10": 0.07, "O1": -1.63, "O2": -1.64, "O3": -1.62, "O4": -1.64, "O5": -1.66, "O6": -1.67, "O7": -1.65, "O8": -1.61, "O9": -1.64, "O10": -1.63}, "mean_basin_volumes_Å3": {"N": 12.5, "H": 4.2, "Al": 3.5, "B": 1.5, "C": 8.1, "O": 16.5}}, "structure": {"cell": {"a": 6.657, "b": 7.963, "c": 10.382, "beta": 98.04}, "sites": [["N", "2a", 0, 0.1068, 0], ["N", "2a", 0.0525, 0.3129, 0.6808], ["H", "2a", 0.0783, 0.0692, 0.7558], ["H", "2a", 0.0804, 0.4362, 0.7072], ["H", "2a", 0.1519, 0.1141, 0.043], ["H", "2a", 0.1384, 0.2826, 0.6074], ["H", "2a", 0.2591, 0.2128, 0.8336], ["H", "2a", 0.8017, 0.2205, 0.8511], ["H", "2a", 0.9085, 0.1346, 0.0718], ["H", "2a", 0.8992, 0.3048, 0.6435], ["H", "2a", 0.9636, -0.012, 0.9663], ["H", "2a", 0.9856, 0.3561, 0.9359], ["Al", "2a", 0.5016, 0.1953, 0.4801], ["B", "2a", 0.105, 0.262, 0.3686], ["B", "2a", 0.3682, 0.3158, 0.2167], ["B", "2a", 0.5589, 0.12, 0.0944], ["B", "2a", 0.5964, 0.4566, 0.6666], ["B", "2a", 0.7413, 0.2931, 0.2765], ["C", "2a", 0.0998, 0.1976, 0.7926], ["C", "2a", 0.9604, 0.2311, 0.8937], ["O", "2a", 0.169, 0.3202, 0.2572], ["O", "2a", 0.2377, 0.2118, 0.474], ["O", "2a", 0.3749, 0.1781, 0.1217], ["O", "2a", 0.406, 0.4765, 0.1585], ["O", "2a", 0.5387, 0.2799, 0.3271], ["O", "2a", 0.5712, -0.013, 0.4945], ["O", "2a", 0.6296, 0.3056, 0.6107], ["O", "2a", 0.7355, 0.1729, 0.1679], ["O", "2a", 0.7615, 0.4629, 0.2321], ["O", "2a", 0.9022, 0.2482, 0.3795]], "relaxed_in": "r²SCAN+rVV10", "starting_structure": "a measured one from the Crystallography Open Database"}, "ground_state": {"method": "r²SCAN+rVV10", "program": "our DFT code", "energy_above_hull_meV_per_atom": 46, "magnetic_order": "none"}, "notes_on_the_results": {"notes": ["The basins leave out 5% of the cell, where the density is under 0.001 electrons per bohr³."]}, "run_times": {"this_property": ["Our DFT code, r²SCAN+rVV10 single point with Bader charges (60 atoms, 80 k-points): 45 s on 16 vCPUs (AMD EPYC)."]}}